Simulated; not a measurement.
{"formula": "KZnInF6", "space_group": "P-31c", "property": "spin–orbit splittings at the band edges", "method": {"name": "r²SCAN with spin–orbit coupling", "program": "dft", "known_error": "In our tests on 11 semiconductors with no atom heavier than tellurium, r²SCAN's split-off energies were typically 5% under the measured ones (in Carrier and Wei, arXiv:cond-mat/0403409), while its gaps are usually too narrow, and its spin splittings have had only one test against measurement (Sakano et al., arXiv:1205.3005)."}, "notes": ["The bands, and so the gap, were made self-consistent with spin–orbit coupling, with no atom moved.", "The crystal has an inversion, which with time reversal keeps every level twofold, so no band's spins are split.", "Coordinates of k are in the reciprocal axes of the conventional cell.", "The remaining notes are on the crystal's structure and ground state.", "The gap of a halide in r²SCAN is typically 25 to 35% too narrow, by our tests."], "values": {"r²SCAN_gap_without_the_coupling_eV": 5.06, "r²SCAN_gap_with_the_coupling_eV": 5.06, "valence_top_at": "near k = (0.67, −0.33, 0.33)", "conduction_bottom_at": "Γ", "valence_spin_splitting_meV": 0, "valence_spin_splitting_coefficient_α_eV_Å": 0, "conduction_spin_splitting_meV": 0, "conduction_spin_splitting_coefficient_α_eV_Å": 0}, "structure": {"cell": {"a": 5.505, "c": 11.248}, "sites": [["K", "2b", 0, 0, 0], ["Zn", "2c", "1/3", "2/3", 0.25], ["In", "2d", "2/3", "1/3", 0.25], ["F", "12i", 0.0064, 0.3781, 0.1505]], "relaxed_in": "r²SCAN", "starting_structure": "a calculated one from the Alexandria database"}, "ground_state": {"method": "r²SCAN", "program": "dft", "energy_above_hull_meV_per_atom": 24, "magnetic_order": "none"}, "notes_on_the_results": {"notes": ["Without the coupling, neither edge is a threefold level that lies clear of the other bands, so no split-off energy is given."]}, "run_times": {"this_property": ["r²SCAN+SOC single point with band energies (18 atoms, 32 k-points, with a search for the band edges over many further k-points): 8 s on 16 vCPUs (AMD EPYC)."]}}